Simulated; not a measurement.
{"formula": "Ba2NpO2N2", "space_group": "I4/mmm", "property": "magnetic ground state among collinear orders", "method": {"name": "r²SCAN", "program": "dft", "known_error": "On compounds of Ce, Yb and the actinides in our tests, it told rightly whether a magnet has a net moment or is an antiferromagnet in 29 of 41, and gave moments to 30 of 43 that have no magnetic order."}, "notes": ["The moments are spins alone, and a site's is that within a sphere whose radius is about 0.4 of its atom's shortest bond.", "The values with spin–orbit coupling rest on a further run, with no atom moved and the spins started along c. All the others leave it out. A small change in an actinide's spin doesn't show that the coupling matters little.", "A partly filled 5f shell has several states in r²SCAN, and a calculation can end in one that is up to 0.1 eV per atom above the lowest, with another gap and another ranking of the magnetic orders.", "The moments on neptunium are the spins alone, without the orbital moment, which opposes the spin and is usually as large or larger. The real moments on neptunium, and their order, may be quite different, or they may vanish.", "The fillings of the 5f orbitals in these states weren't compared, so some of the difference between them may not be a coupling of the spins.", "r²SCAN puts the filled 5f levels of neptunium too high and the empty ones too low, so the real gap may be much wider than r²SCAN's.", "With spin–orbit coupling a gap in r²SCAN is usually too narrow, so it needn't be nearer the real one than the gap without."], "caution": "Some of these results are doubtful; see the notes after them.", "structure": {"cell": {"a": 4.241, "c": 13.815}, "sites": [["Ba", "4e", 0, 0, 0.352], ["Np", "2a", 0, 0, 0], ["O", "4e", 0, 0, 0.1575], ["N", "4c", 0, 0.5, 0]], "relaxed_in": "r²SCAN", "starting_structure": "a guess, made by putting other elements into another crystal's structure, and relaxing or resizing it with learned potentials"}, "values": {"magnetic_order": "antiferromagnetic", "kind_of_order_is_decided_in_this_method": true, "net_moment_μB_per_formula_unit": 0.0, "site_moments_μB": {"Np": [1.21, -1.21], "O": [0.03, -0.03]}, "with_spin_orbit": {"sizes_of_spin_moments_μB": {"Np": 1.13}}, "without_it_on_the_same_k_points": {"sizes_of_spin_moments_μB": {"Np": 1.21}}, "list_of_orders": [{"order": "the ground state's order (spins opposed in all of the Np–Np pairs at 4.24 Å and half at 7.53 Å)", "energy_meV_per_magnetic_atom": -54}, {"order": "spins opposed in half of the Np–Np pairs at 4.24 Å and half at 7.53 Å", "energy_meV_per_magnetic_atom": -25}, {"order": "parallel spins", "energy_meV_per_magnetic_atom": 0}, {"order": "spins opposed in none of the Np–Np pairs at 4.24 Å and all at 7.53 Å", "energy_meV_per_magnetic_atom": 0.1}]}, "ground_state": {"method": "r²SCAN", "program": "dft", "energy_above_hull_meV_per_atom": 0}, "notes_on_the_results": {"notes": ["By their coarse meshes of k-points, the list's energies can be several meV off.", "Spins are opposed in all of the Np–Np pairs at 4.24 Å and in none at 6.00 Å. The spins form alternating (110) layers, 3.0 Å apart. The pairs that N bridges at over 140° are Np–N–Np at 4.24 Å (180°), all opposed.", "This is the lowest state found from six collinear starts. The list's distances and energies, per Np, are from rougher runs with fewer k-points, on the structure relaxed from parallel spins. With the full k-points, and relaxed only where that promised a gain, this state lies 54 meV per Np below parallel spins. Relaxing this order promised next to no gain, so its structure is the one to which the parallel start relaxed. The list leaves out the state without moments, which lies at +634."]}}